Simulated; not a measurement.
{"formula": "Ca3FeN3", "space_group": "Cmcm", "property": "altermagnetism and spin splitting", "method": {"name": "r²SCAN", "program": "dft", "known_error": "Its classing of a given order agreed with a second analysis for all 137 antiferromagnets in our tests, so it is as sure as the calculated order and structure."}, "notes": ["In the calculated order, spins are opposed in all of the Fe–Fe pairs at 4.60 Å and in none at 4.99 Å. The real crystal's pattern can be another.", "The remaining notes are on the crystal's structure and ground state.", "r²SCAN can choose the wrong magnetic order, or give one to a crystal that really has none."], "caution": "The crystal's structure or ground state is in some doubt; see the notes after the results.", "structure": {"cell": {"a": 8.561, "b": 9.966, "c": 4.991}, "sites": [["Ca", "4c", 0, 0.1079, 0.25], ["Ca", "8g", 0.2206, 0.3795, 0.25], ["Fe", "4c", 0, 0.6938, 0.25], ["N", "4c", 0, 0.8744, 0.25], ["N", "8g", 0.1984, 0.6317, 0.25]], "relaxed_in": "r²SCAN", "starting_structure": "a calculated one from the Open Quantum Materials Database"}, "values": {"is_altermagnet": false, "largest_spin_moment_within_a_sphere_μB": 2.17}, "ground_state": {"method": "r²SCAN", "program": "dft", "energy_above_hull_meV_per_atom": 0, "magnetic_order": "antiferromagnetic"}, "notes_on_the_results": {"notes": ["It isn't an altermagnet, since a translation takes one spin's atoms to the other's, which makes the two spins' bands the same at every k-point. None of the orders that were searched is one.", "The remaining notes are on the crystal's structure and ground state.", "Without a U, the gap in r²SCAN of a compound with moments on an open d shell can be several times too narrow."]}}